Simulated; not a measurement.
{"formula": "SrCa2GaN", "space_group": "P4/mmm", "property": "relaxed structure and formation energy", "method": {"name": "r²SCAN+rVV10", "program": "dft"}, "notes": ["A learned potential took the relaxation's first steps, and DFT finished it. No distortion of lower symmetry was looked for, except any that an order of spins or orbitals brings, so the crystal may be unstable against one.", "The hull is built from a list of measured and predicted phases of these elements, in the same method. Most of those were relaxed by a learned potential and then loosely by DFT, which in a few left the potential's cell as it was.", "The states at the Fermi level are averaged over about 0.1 eV.", "Our list of phases has no other structure of this formula, so none was compared.", "r²SCAN+rVV10 can give a metal moments that are too large, or that the real one lacks, and can choose the wrong order."], "values": {"formation_energy_eV_per_atom": -0.668, "energy_above_hull_meV_per_atom": 92, "cohesive_energy_eV_per_atom": 3.51, "band_gap_eV": 0.0, "states_at_fermi_level_per_eV_per_atom": 0.43, "unenhanced_sommerfeld_coefficient_mJ_per_K2_per_mol_of_atoms": 1.02, "density_g_per_cm3": 3.42, "volume_Å3_per_atom": 24.43, "magnetic_order": "antiferromagnetic", "kind_of_order_is_decided_in_this_method": true, "net_moment_μB_per_formula_unit": 0.0, "dimensions_of_bonding": 3, "is_polar": false, "nearest_neighbours_Å": {"Ca–N": 2.41, "Sr–N": 2.63, "Sr–Ga": 3.41}, "neighbours": {"Sr": "2 N at 2.63 Å (180° apart) and 4 Ga at 3.41 Å", "Ca": "2 N at 2.41 Å (180° apart), 4 Ca at 3.41 Å, 4 Sr at 3.57 Å and 4 Ga at 3.57 Å", "Ga": "4 Sr at 3.41 Å and 8 Ca at 3.57 Å [cuboctahedron]", "N": "4 Ca at 2.41 Å and 2 Sr at 2.63 Å [NCa₄Sr₂ octahedron]"}, "lowest_mixture_of_other_formulas": [{"formula": "Ca2N", "space_group": "R-3m", "share_of_atoms": 0.6, "formation_energy_eV_per_atom": -0.931, "structure_is_from": "the Materials Project"}, {"formula": "Sr8Ga7", "space_group": "P2_13", "share_of_atoms": 0.333, "formation_energy_eV_per_atom": -0.483, "structure_is_from": "the Materials Project"}, {"formula": "SrGa2", "space_group": "P6/mmm", "share_of_atoms": 0.067, "formation_energy_eV_per_atom": -0.605, "structure_is_from": "the Materials Project"}], "energy_above_that_mixture_meV_per_atom": 92}, "structure": {"cell": {"a": 4.818, "c": 5.26}, "sites": [["Sr", "1a", 0, 0, 0], ["Ca", "2e", 0, 0.5, 0.5], ["Ga", "1c", 0.5, 0.5, 0], ["N", "1b", 0, 0, 0.5]], "relaxed_in": "r²SCAN+rVV10", "before_relaxation": {"source": "a calculated one from the Alexandria database", "space_group": "P4/mmm", "cell": {"a": 4.864, "c": 5.332}, "sites": [["Sr", "1a", 0, 0, 0], ["Ca", "2e", 0, 0.5, 0.5], ["Ga", "1c", 0.5, 0.5, 0], ["N", "1b", 0, 0, 0.5]]}}, "notes_on_the_results": {"notes": ["The formation energy is relative to fcc Sr (ferromagnetic in r²SCAN+rVV10, unlike the real metal; the moments lower that metal by about 8 meV per Sr atom), fcc Ca, α-Ga and N₂ molecules."], "on_the_method": {"known_error": "On compounds with a large volume per atom in our tests, it missed measured formation enthalpies by 0.06 eV per atom and volumes by 1.7% on average. Its competing phases and elements may have used any of our builds. Put on one zero, their energies agreed within 0.13 meV per atom in nine of ten, but about one magnetic run in fifty ended in another state."}}, "run_times": {"relaxation_and_ground_state": ["The learned potential PET-MAD, first guess at the structure, which DFT may not use (5 atoms): 13 s on 4 vCPUs (Intel Xeon).", "r²SCAN+rVV10 single point, 14 runs: from 6 s (5 atoms, 250 k-points, light settings) to 27 s (5 atoms, 700 k-points, spin-polarised) on 4 vCPUs (AMD EPYC), summing to 3.4 min.", "r²SCAN+rVV10 single point, 3 runs (spin-polarised): from 11 s (10 atoms, 360 k-points) to 14 s (20 atoms, 64 k-points, light settings) on 16 vCPUs (AMD EPYC), summing to 36 s.", "r²SCAN+rVV10 relaxation, 5 runs (spin-polarised, 4 steps): from 9 s (5 atoms, 320 k-points) to 20 s (10 atoms, 360 k-points) on 16 vCPUs (AMD EPYC), summing to 63 s.", "r²SCAN+rVV10 single point with band energies (10 atoms, 360 k-points, bands at 180 k-points, spin-polarised): 20 s on 16 vCPUs (AMD EPYC).", "Together these used 46 vCPU-minutes."]}}